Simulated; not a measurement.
{"formula": "Sc4GaC2Bi", "space_group": "P-6m2", "property": "relaxed structure and formation energy", "method": {"name": "r²SCAN", "program": "dft", "known_error": "On alloys and other crystals with few anions or none in our tests, it missed measured formation enthalpies by 0.05 eV per atom and volumes by 1.5% on average. Its competing phases and elements may have used any of our builds. Put on one zero, their energies agreed within 0.13 meV per atom in nine of ten, but about one magnetic run in fifty ended in another state."}, "notes": ["A learned potential took the relaxation's first steps, and DFT finished it. No distortion of lower symmetry was looked for, except any that an order of spins or orbitals brings, so the crystal may be unstable against one.", "The values with spin–orbit coupling rest on a further run, with no atom moved. All the others leave it out.", "The hull is built from a list of measured and predicted phases of these elements, in the same method. Most of those were relaxed by a learned potential and then loosely by DFT, which in a few left the potential's cell as it was.", "In our tests the cohesive energies of 22 transition metals missed by 0.4 eV per atom on average, and a compound carries its elements' errors in proportion.", "Without spin–orbit coupling, which lowers free atoms of Tl, Pb, Bi and Po, the cohesive energy is too high.", "The states at the Fermi level are averaged over about 0.1 eV.", "A label such as Sc1 counts that element's sites, in the structure's order.", "Our list of phases has no other structure of this formula, so none was compared."], "values": {"formation_energy_eV_per_atom": -0.711, "energy_above_hull_meV_per_atom": 26, "cohesive_energy_eV_per_atom": 5.27, "band_gap_eV": 0.0, "states_at_fermi_level_per_eV_per_atom": 0.25, "unenhanced_sommerfeld_coefficient_mJ_per_K2_per_mol_of_atoms": 0.6, "density_g_per_cm3": 5.56, "volume_Å3_per_atom": 18.01, "magnetic_order": "none", "formation_energy_with_spin_orbit_eV_per_atom": -0.701, "band_gap_with_spin_orbit_eV": 0.0, "states_at_fermi_level_with_spin_orbit_per_eV_per_atom": 0.27, "dimensions_of_bonding": 3, "is_polar": false, "nearest_neighbours_Å": {"Sc–C": 2.26, "Sc–Ga": 3.0, "Sc–Bi": 3.21}, "neighbours": {"Sc1": "3 C at 2.26 Å, 9 Sc (3 at 3.11 and 6 at 3.39 Å) and 3 Bi at 3.21 Å", "Sc2": "3 C at 2.35 Å, 3 Ga at 3.00 Å and 9 Sc (3 at 3.11 and 6 at 3.39 Å)", "Ga": "6 Sc at 3.00 Å", "C": "6 Sc (3 at 2.26 and 3 at 2.35 Å) [CSc₆ octahedron, angles 85 to 97°]", "Bi": "6 Sc at 3.21 Å and 6 Bi at 3.39 Å [anticuboctahedron]"}, "shortest_distances_of_other_pairs_Å": {"Ga–Ga": 3.39}, "lowest_mixture_of_other_formulas": [{"formula": "Sc2CBi", "space_group": "P6_3/mmc", "share_of_atoms": 0.5, "formation_energy_eV_per_atom": -0.779, "structure_is_from": "OQMD"}, {"formula": "Sc3GaC", "space_group": "Pm-3m", "share_of_atoms": 0.268, "formation_energy_eV_per_atom": -0.786, "structure_is_from": "the Materials Project"}, {"formula": "Sc3C4", "space_group": "P4/mnc", "share_of_atoms": 0.125, "formation_energy_eV_per_atom": -0.554, "structure_is_from": "the Materials Project"}, {"formula": "ScGa2", "space_group": "Imma", "share_of_atoms": 0.107, "formation_energy_eV_per_atom": -0.624, "structure_is_from": "the Materials Project"}], "energy_above_that_mixture_meV_per_atom": 26}, "structure": {"cell": {"a": 3.388, "c": 14.491}, "sites": [["Sc", "2g", 0, 0, 0.3245], ["Sc", "2h", "1/3", "2/3", 0.1573], ["Ga", "1a", 0, 0, 0], ["C", "2i", "2/3", "1/3", 0.2468], ["Bi", "1d", "1/3", "2/3", 0.5]], "relaxed_in": "r²SCAN", "before_relaxation": {"source": "a calculated one from the Open Quantum Materials Database", "space_group": "P-6m2", "cell": {"a": 3.387, "c": 14.596}, "sites": [["Sc", "2g", 0, 0, 0.3249], ["Sc", "2h", "1/3", "2/3", 0.1588], ["Ga", "1a", 0, 0, 0], ["C", "2i", "2/3", "1/3", 0.2473], ["Bi", "1d", "1/3", "2/3", 0.5]]}}, "notes_on_the_results": {"notes": ["Through its 3 C, each Sc shares edges with 3 Sc, and corners with 9 Sc (Sc–C–Sc 92 to 176°). That count leaves out Ga and Bi.", "The formation energy is relative to hcp Sc (ferromagnetic in r²SCAN, unlike the real metal; the moments lower that metal by about 40 meV per Sc atom), α-Ga, graphite and rhombohedral Bi.", "No lower state came from starting with parallel spins."]}, "run_times": {"relaxation_and_ground_state": ["The learned potential PET-MAD, first guess at the structure, which DFT may not use (8 atoms): 13 s on 4 vCPUs (AMD EPYC).", "r²SCAN single point, 5 runs (8 atoms): from 9 s (363 k-points, light settings) to 24 s (900 k-points) on 4 vCPUs (AMD EPYC), summing to 74 s.", "r²SCAN relaxation (8 atoms, 363 k-points, 6 steps): 21 s on 4 vCPUs (AMD EPYC).", "r²SCAN relaxation (8 atoms, 900 k-points, 5 steps): 16 s on 16 vCPUs (AMD EPYC).", "r²SCAN single point with band energies (8 atoms, 432 k-points, bands at 144 k-points): 22 s on 4 vCPUs (AMD EPYC).", "r²SCAN single point with density of states (8 atoms, 162 k-points, 1,296-point k-mesh for the density of states): 20 s on 4 vCPUs (AMD EPYC).", "r²SCAN+SOC single point with density of states (8 atoms, 162 k-points, 1,296-point k-mesh for the density of states): 21 s on 16 vCPUs (AMD EPYC).", "Together these used 20 vCPU-minutes."]}}